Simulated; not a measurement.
{"formula": "Ba6Bi3O2", "space_group": "I4/mmm", "property": "relaxed structure and formation energy", "method": {"name": "r²SCAN+rVV10", "program": "our DFT code", "known_error": "On compounds with a large volume per atom in our tests, it missed measured formation enthalpies by 0.06 eV per atom and volumes by 1.7% on average. Its competing phases and elements may have used any of our builds. Put on one zero, their energies agreed within 0.13 meV per atom in nine of ten, but about one magnetic run in fifty ended in another state."}, "notes": ["A learned potential took the relaxation's first steps, and DFT finished it. No distortion of lower symmetry was looked for, except any that an order of spins or orbitals brings, so the crystal may be unstable against one.", "The hull is built from a list of measured and predicted phases of these elements, in the same method. Most of those were relaxed by a learned potential and then loosely by DFT, which in a few left the potential's cell as it was.", "Without spin–orbit coupling, which lowers free atoms of Tl, Pb, Bi and Po, the cohesive energy is too high.", "The states at the Fermi level are averaged over about 0.1 eV.", "A label such as Ba1 counts that element's sites, in the structure's order.", "The formation energy is relative to bcc Ba, rhombohedral Bi and O₂ molecules.", "Our list of phases has no other structure of this formula, so none was compared."], "caution": "Some of these results are doubtful; see the notes after them.", "structure": {"cell": {"a": 5.301, "c": 28.404}, "sites": [["Ba", "4e", 0, 0, 0.3052], ["Ba", "8g", 0, 0.5, 0.0857], ["Bi", "2a", 0, 0, 0], ["Bi", "4e", 0, 0, 0.1753], ["O", "4e", 0, 0, 0.3944]], "relaxed_in": "r²SCAN+rVV10", "before_relaxation": {"source": "a calculated one from the Alexandria database", "space_group": "I4/mmm", "cell": {"a": 5.399, "c": 28.735}, "sites": [["Ba", "4e", 0, 0, 0.3054], ["Ba", "8g", 0, 0.5, 0.0858], ["Bi", "2a", 0, 0, 0], ["Bi", "4e", 0, 0, 0.1749], ["O", "4e", 0, 0, 0.3945]]}}, "values": {"formation_energy_eV_per_atom": -1.77, "energy_above_hull_meV_per_atom": 64, "cohesive_energy_eV_per_atom": 4.2, "band_gap_eV": 0.0, "states_at_fermi_level_per_eV_per_atom": 0.54, "unenhanced_sommerfeld_coefficient_mJ_per_K2_per_mol_of_atoms": 1.27, "density_g_per_cm3": 6.17, "volume_Å3_per_atom": 36.28, "magnetic_order": "none", "formation_energy_with_spin_orbit_eV_per_atom": -1.788, "band_gap_with_spin_orbit_eV": 0.0, "states_at_fermi_level_with_spin_orbit_per_eV_per_atom": 0.38, "dimensions_of_bonding": 3, "is_polar": false, "nearest_neighbours_Å": {"Ba–O": 2.53, "Ba–Bi": 3.6}, "neighbours": {"Ba1": "1 O at 2.53 Å and 5 Bi (1 at 3.69 and 4 at 3.79 Å)", "Ba2": "2 O at 2.71 Å (156° apart) and 4 Bi (2 at 3.60 and 2 at 3.67 Å)", "Bi1": "8 Ba at 3.60 Å [distorted cube]", "Bi2": "9 Ba (4 at 3.67, 1 at 3.69 and 4 at 3.79 Å)", "O": "5 Ba (1 at 2.53 and 4 at 2.71 Å) [OBa₅ square pyramid]"}, "shortest_distances_of_other_pairs_Å": {"Ba–Ba": 3.75}, "lowest_mixture_of_other_formulas": [{"formula": "Ba4Bi2O", "space_group": "I4mm", "share_of_atoms": 0.636, "formation_energy_eV_per_atom": -1.729, "structure_is_from": "the Materials Project"}, {"formula": "Ba2BiO", "space_group": "I4/m", "share_of_atoms": 0.364, "formation_energy_eV_per_atom": -2.017, "structure_is_from": "our own calculations"}], "energy_above_that_mixture_meV_per_atom": 64}, "notes_on_the_results": {"notes": ["The values with spin–orbit coupling rest on a further run, with no atom moved. All the others leave it out. In our tests on six compounds, our DFT code and VASP differed by 0.01 eV per atom on average in the coupling's effect on the formation energy. The coupling's change in the states at the Fermi level is only rough, above all near a band's edge, since its tetrahedra aren't corrected for the bands' curvature.", "The relaxed crystal is itself among the listed phases, one from Alexandria.", "No lower state came from starting with parallel or opposed spins.", "Spin–orbit coupling's change in the states at the Fermi level is so large that it may come from a sharp peak in the density of states, and is then unreliable."]}, "run_times": {"relaxation_and_ground_state": ["The learned potential PET-MAD, first guess at the structure, which DFT may not use (11 atoms): 10 s on 4 vCPUs (Intel Xeon).", "Our DFT code, r²SCAN+rVV10 single point, 2 runs (11 atoms): 10 s (128 k-points, light settings) and 12 s (25 k-points, spin-polarised) on 4 vCPUs (AMD EPYC).", "Our DFT code, r²SCAN+rVV10 single point, 7 runs (spin-polarised, light settings): from 8 s (11 atoms, 128 k-points) to 17 s (22 atoms, 64 k-points) on 16 vCPUs (AMD EPYC), summing to 89 s.", "Our DFT code, r²SCAN+rVV10 relaxation, 2 runs (11 atoms): 11 s (256 k-points, 3 steps) and 12 s (100 k-points, 6 steps) on 16 vCPUs (AMD EPYC).", "Our DFT code, r²SCAN+rVV10 single point with band energies (11 atoms, 128 k-points, bands at 91 k-points): 15 s on 16 vCPUs (AMD EPYC).", "Our DFT code, r²SCAN+rVV10 single point with density of states (11 atoms, 49 k-points, 392-point k-mesh for the density of states): 9 s on 16 vCPUs (AMD EPYC).", "Our DFT code, r²SCAN+rVV10+SOC single point with density of states (11 atoms, 49 k-points, 392-point k-mesh for the density of states): 24 s on 16 vCPUs (AMD EPYC).", "Together these used 45 vCPU-minutes."]}}